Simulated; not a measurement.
{"formula": "NaAg2OsBr8", "space_group": "P2/m", "property": "band gap", "method": {"name": "HSE06, without phonons or spin–orbit coupling", "program": "dft", "known_error": "In our tests HSE06 left no gap in two magnets that are measured to have one of about 1 eV or more."}, "notes": ["The calculation keeps the crystal's symmetry, so it could miss a gap that needs orbitals or charges to order, or atoms to pair.", "Spin–orbit coupling, which is left out, can open a gap in a partly filled 4d or 5d shell.", "The remaining notes are on the crystal's structure and ground state.", "Without a U, r²SCAN+rVV10 can turn an insulating oxide or halide with moments into a metal.", "The magnetic orders were compared without spin–orbit coupling, which is strong on Os, and can change which is lowest.", "r²SCAN+rVV10 can give a metal moments that are too large, or that the real one lacks, and can choose the wrong order."], "values": {"band_gap_eV": 0.0}, "structure": {"cell": {"a": 6.397, "b": 8.073, "c": 6.847, "beta": 112.41}, "sites": [["Na", "1a", 0, 0, 0], ["Ag", "2k", 0, 0.2309, 0.5], ["Os", "1b", 0, 0.5, 0], ["Br", "2m", 0.2704, 0, 0.7485], ["Br", "2n", 0.2163, 0.5, 0.7668], ["Br", "4o", 0.2585, 0.2866, 0.2271]], "relaxed_in": "r²SCAN+rVV10", "starting_structure": "a calculated one from the Alexandria database"}, "ground_state": {"method": "r²SCAN+rVV10", "program": "dft", "energy_above_hull_meV_per_atom": 19, "band_gap_eV": 0.0, "band_gap_with_spin_orbit_eV": 0.0, "magnetic_order": "antiferromagnetic"}, "notes_on_the_results": {"notes": ["The valence and conduction bands overlap, by at least 0.51 eV.", "The remaining notes are on the crystal's structure and ground state.", "Spin–orbit coupling takes the ground state's density of states at the Fermi level from 0.29 to 0.36 per eV per atom."]}, "run_times": {"this_property": ["HSE06 single point with band energies (24 atoms, 24 k-points, bands at 9 k-points, spin-polarised): 33 min on 32 vCPUs (Intel Xeon).", "PBEsol+U single point, 6 runs (24 atoms, 4 k-points, spin-polarised): 20 to 39 s each on 4 vCPUs (Intel Xeon), summing to 2.9 min.", "PBEsol+U search for the lowest filling of the orbitals (24 atoms, 4 k-points, spin-polarised, light settings): 4.3 min on 4 vCPUs (Intel Xeon).", "HSE06 single point with band energies (24 atoms, 24 k-points, bands at 9 k-points, spin-polarised): 3.6 min on 32 vCPUs (Intel Xeon).", "Together these used 20 vCPU-hours."]}}